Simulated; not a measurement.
{"formula": "C2H7O8PSr", "space_group": "P2_1/c", "property": "Bader charges", "method": {"name": "r²SCAN+rVV10, with Bader's analysis of the density", "program": "our DFT code", "known_error": "In our tests on over 100 crystals, our DFT code's and VASP's mean charges of an element differed by 0.01 e in the median, and by about 0.3 e at most, in perchlorates, where our DFT code's match a calculation with all the electrons."}, "notes": ["Sites are numbered by element in the order of the structure's list, and are given only where an element's atoms differ by 0.05 e or more.", "A Bader charge is not an oxidation state: in a salt it's usually smaller, and in an alloy it also counts how the atoms share the space.", "Our own script averages the atoms' charges, and gives any maximum of the density on a bond between two like atoms of a non-metal or metalloid to those atoms.", "The remaining notes are on the crystal's structure and ground state.", "The gap in r²SCAN+rVV10 is typically 20 to 30% too narrow, by our tests."], "structure": {"cell": {"a": 6.107, "b": 11.149, "c": 11.873, "beta": 118.81}, "sites": [["Sr", "4e", 0.1445, 0.0819, 0.1915], ["H", "4e", 0.0521, 0.6468, 0.7851], ["H", "4e", 0.2269, 0.5735, 0.1702], ["H", "4e", 0.2411, 0.1292, 0.5085], ["H", "4e", 0.3238, 0.6381, 0.2968], ["H", "4e", 0.3443, 0.6301, 0.5942], ["H", "4e", 0.4327, 0.0436, 0.812], ["H", "4e", 0.4831, 0.1888, 0.7176], ["C", "4e", 0.2013, 0.195, 0.9288], ["C", "4e", 0.3547, 0.211, 0.5295], ["P", "4e", 0.359, 0.6732, 0.98], ["O", "4e", 0.1484, 0.0981, 0.9629], ["O", "4e", 0.1395, 0.2235, 0.8138], ["O", "4e", 0.2113, 0.5721, 0.2486], ["O", "4e", 0.1946, 0.5959, 0.8559], ["O", "4e", 0.2224, 0.7093, 0.4652], ["O", "4e", 0.4205, 0.2435, 0.1532], ["O", "4e", 0.4189, 0.5869, 0.6782], ["O", "4e", 0.4284, 0.6003, 0.0988]], "relaxed_in": "r²SCAN+rVV10", "starting_structure": "a measured one from the Crystallography Open Database"}, "values": {"mean_charges_e": {"Sr": 1.72, "H": 0.56, "C": 0.84, "P": 3.63, "O": -1.37}, "charges_of_unlike_sites_e": {"H1": 0.66, "H2": 0.63, "H3": 0.08, "H4": 0.62, "H5": 0.65, "H6": 0.63, "H7": 0.65, "C1": 1.74, "C2": -0.07, "O1": -1.29, "O2": -1.29, "O3": -1.25, "O4": -1.49, "O5": -1.55, "O6": -1.22, "O7": -1.28, "O8": -1.55}, "mean_basin_volumes_Å3": {"Sr": 16.2, "H": 2.3, "C": 6.5, "P": 3.5, "O": 15.8}}, "ground_state": {"method": "r²SCAN+rVV10", "program": "our DFT code", "energy_above_hull_meV_per_atom": 91, "magnetic_order": "none"}, "run_times": {"this_property": ["Our DFT code, r²SCAN+rVV10 single point with Bader charges (76 atoms, 60 k-points): 56 s on 16 vCPUs (AMD EPYC)."]}}